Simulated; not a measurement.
{"formula": "Sc4PbC2Bi", "space_group": "P-6m2", "property": "Bader charges", "method": {"name": "r²SCAN, with Bader's analysis of the density", "program": "our DFT code", "known_error": "In our tests on over 100 crystals, our DFT code's and VASP's mean charges of an element differed by 0.01 e in the median, and by about 0.3 e at most, in perchlorates, where our DFT code's match a calculation with all the electrons."}, "notes": ["A Bader charge is not an oxidation state: in a salt it's usually smaller, and in an alloy it also counts how the atoms share the space.", "Our own script averages the atoms' charges, and gives any maximum of the density on a bond between two like atoms of a non-metal or metalloid to those atoms.", "Electrons between the atoms, as in an electride, count as an atom's unless the density has a maximum there.", "The values leave out spin–orbit coupling."], "structure": {"cell": {"a": 3.426, "c": 14.798}, "sites": [["Sc", "2g", 0, 0, 0.3312], ["Sc", "2h", "1/3", "2/3", 0.1708], ["Pb", "1a", 0, 0, 0], ["C", "2i", "2/3", "1/3", 0.2526], ["Bi", "1d", "1/3", "2/3", 0.5]], "relaxed_in": "r²SCAN", "starting_structure": "a calculated one from the Open Quantum Materials Database"}, "values": {"mean_charges_e": {"Sc": 1.63, "Pb": -1.02, "C": -2.29, "Bi": -0.93}, "mean_basin_volumes_Å3": {"Sc": 11.1, "Pb": 34.5, "C": 18.9, "Bi": 33.8}}, "ground_state": {"method": "r²SCAN", "program": "our DFT code", "energy_above_hull_meV_per_atom": 0, "magnetic_order": "none"}, "run_times": {"this_property": ["Our DFT code, r²SCAN single point with Bader charges (8 atoms, 900 k-points): 34 s on 4 vCPUs (Intel Xeon)."]}}